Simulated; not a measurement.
{"formula": "YCoB", "space_group": "P4/nmm", "property": "plasma frequency and Fermi velocity", "method": {"name": "r²SCAN+rVV10", "program": "The DFT code and BoltzTraP2 26.3.1", "known_error": "In our tests on 28 metals, its plasma frequencies missed the measured ones by 13% in the median and were mostly too high, most of all in the magnets Fe and FeSn, at 1.7 and 2.6 times the measured."}, "notes": ["BoltzTraP2 interpolated the bands from 495 irreducible k-points. The sums over the Fermi surface are at 300 K, without spin–orbit coupling. The plasma frequency is Drude's, unscreened. All electrons are taken to have one mean free path λ, which isn't calculated. Correlations that make electrons heavier are left out."], "values": {"plasma_frequency_eV": 3.91, "rms_fermi_velocity_1e5_m_per_s": 4.64, "resistivity_times_mean_free_path_1e-16_ohm_m2": 15.3, "lowest_plasma_frequency_eV": 3.74, "highest_plasma_frequency_eV": 4.24, "resistivity_times_mean_free_path_along_best_axis_1e-16_ohm_m2": 12.6, "resistivity_times_mean_free_path_along_worst_axis_1e-16_ohm_m2": 17.1}, "structure": {"origin_choice": 2, "cell": {"a": 3.514, "c": 7.585}, "sites": [["Y", "2c", 0.25, 0.25, 0.2992], ["Co", "2a", 0.75, 0.25, 0], ["B", "2c", 0.25, 0.25, 0.8752]], "relaxed_in": "r²SCAN+rVV10", "starting_structure": "a calculated one from the Alexandria database"}, "ground_state": {"method": "r²SCAN+rVV10", "program": "dft", "energy_above_hull_meV_per_atom": 0, "magnetic_order": "none"}, "notes_on_the_results": {"notes": ["The plasma frequency is 3.74 eV in the ab plane and 4.24 along c, with a root mean square of 3.91. On their own k-mesh, these sums have 0.42 states per eV and atom at the Fermi level.", "The resistivity times λ is 17.1 × 10⁻¹⁶ Ω m² in the ab plane and 12.6 along c, with a harmonic mean of 15.3."]}, "run_times": {"this_property": ["r²SCAN+rVV10 single point with band energies, 2 runs (6 atoms, 486 k-points): 9 s (bands at 90 k-points) and 15 s (bands at 196 k-points) on 4 vCPUs (AMD EPYC).", "r²SCAN+rVV10 single point with band energies, 3 runs (6 atoms, 486 k-points): from 6 s to 8 s (both of those: bands at 320 k-points) on 16 vCPUs (AMD EPYC), summing to 22 s.", "BoltzTraP2, band interpolation and Boltzmann transport, 3 runs (6 atoms, 4 bands): from 3 s (196 irreducible k-points) to 5 s (495 irreducible k-points) on 4 vCPUs (Intel Xeon), summing to 12 s.", "Together these used 8.3 vCPU-minutes."]}}